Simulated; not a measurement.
{"material": "amorphous Hf₀.₈Al₀.₂O₁.₉ on GaSb", "family": "amorphous insulators on silicon, germanium and other cubic channels", "design": {"channel": "GaSb", "host": "Hf", "guest": "Al", "share": 0.2, "nitrogen": 0}, "what": "one periodic stack of amorphous Hf₀.₈Al₀.₂O₁.₉ and GaSb(001), with two interfaces", "formula": "Al10Ga48Hf40O107Sb40", "method": "A stack is periodic, with two abrupt interfaces on GaSb(001), and has no native oxide, interlayer, hydrogen or fixed charge. Both of the channel's faces end in Ga. The insulator has just enough extra anions to take the electrons of the faces' cut bonds. The insulator was melted and quenched between the faces by the learned potential PET-MAD, with every mass set to 25 u, under restraints that keep the channel whole, its back bonds free of anions, the anions apart and the film unpolarised. Then r²SCAN relaxed it for up to about eight steps at one k-point, with the channel's inner planes held, and lined up the two sides by the potentials at their atoms. The insulator's edges are medians over 6 cells of the glass alone, which PET-MAD quenched and r²SCAN relaxed. They are from PBE0 with 1/ε∞ of exact exchange, in one snapshot of PET-MAD's zero-point and 300 K vibrations. The channel's edges are HSE06's at r²SCAN's lattice, with the valence edge raised as spin–orbit coupling raises r²SCAN's. The code is our DFT code, but for the channel's lattice and spin–orbit shift and the glass's ε∞, which are VASP's.", "check_against_measurements": {"summary": "This method failed its check, against internal photoemission from one group on 12 channels and photoemission from seven groups on silicon. Between channels, a change in the insulator's conduction edge over the channel's valence edge was 0.68 eV off (root mean square), where 0.5 was allowed and predicting no change gives 0.70. A change of insulator was 0.69 eV off for electrons, against 0.64, and 0.87 for holes, against 0.92. Without silica, both were about twice as far off as predicting no change. Against internal photoemission, the conduction edges of insulators other than silica lay 0.5 eV too low on silicon, on average, and 0.5 eV too high on germanium. Barriers for holes were 0.7 eV too high on average, and Al₂O₃'s and HfO₂'s on silicon 0.9 to 2.3 eV too high. Nine of the alloy channels weren't compared, SiGe among them. The channel's gap, which the barrier for electrons subtracts, is unchecked, as are the density, the permittivity and the bonds.", "properties": {}}, "caveats": ["The potential feels no long-range field, and it sets where the ions near the interface end up, and so the interface's dipole. Melting eight pairs again in r²SCAN moved their mean barriers by up to 0.7 eV, and the standard errors leave that out.", "A stack has a gap if r²SCAN gives it over 0.3 eV at its one k-point. The others are averaged in, and the mean is unsound if they are the majority.", "By our own rule, a cell is partly crystallised if its cations' strongest Bragg peak is over half a perfect crystal's. Glassy ones have 0.15 to 0.4 of it, and some lie between.", "The hybrid's gaps of these glasses can miss those of real films by about 2 eV either way. Silica's is 9.9 eV against a measured 8.9 (Afanas'ev and Stesmans, 2000)."], "this_stack": {"electron_barrier_ev": 2.529, "hole_barrier_ev": 3.344, "r2scan_gap_at_one_k_point_ev": 1.137}, "mean_of_all_stacks": {"electron_barrier_ev": 2.382, "hole_barrier_ev": 3.492, "percent_with_a_gap": 100.0}, "partly_crystallised": false, "strongest_bragg_peak_of_the_cations": 0.288, "mean_atom_of_the_channel_faces": {"bonds_to_insulator_anions": 2.0, "bonds_to_insulator_cations": 0.125, "bonds_along_the_face": 0.0, "share_with_under_four_bonds": 0.0}, "largest_force_left_ev_angstrom": 0.105, "quench_ps": 13.8, "structure_from_learned_potential": {"lattice_angstrom": [[12.272, 0.0, 0.0], [0.0, 12.272, 0.0], [0.0, 0.0, 31.499]], "sites_fractional": [["Ga", 0.9521, 0.9556, 0.4898], ["Ga", 0.2865, 0.2699, 0.4933], ["Ga", 0.9938, 0.4848, 0.4822], ["Ga", 0.2426, 0.7602, 0.4839], ["Ga", 0.4613, 0.9402, 0.4947], ["Ga", 0.7859, 0.3061, 0.497], ["Ga", 0.4707, 0.4793, 0.4811], ["Ga", 0.751, 0.7602, 0.4811], ["Sb", 0.1324, 0.3614, 0.4415], ["Sb", 0.3789, 0.1137, 0.4451], ["Sb", 0.1133, 0.8808, 0.4383], ["Sb", 0.3622, 0.6237, 0.4363], ["Sb", 0.6277, 0.3716, 0.4415], ["Sb", 0.8674, 0.1301, 0.4475], ["Sb", 0.61, 0.8707, 0.4376], ["Sb", 0.8808, 0.6289, 0.4349], ["Ga", 0.9967, 0.2414, 0.3925], ["Ga", 0.2499, 0.0051, 0.3916], ["Ga", 0.0024, 0.7525, 0.3875], ["Ga", 0.2432, 0.4942, 0.3894], ["Ga", 0.5002, 0.2419, 0.3928], ["Ga", 0.7474, 0.0037, 0.3929], ["Ga", 0.4944, 0.743, 0.3885], ["Ga", 0.7484, 0.4998, 0.3907], ["Sb", 0.125, 0.125, 0.3409], ["Sb", 0.375, 0.375, 0.3409], ["Sb", 0.125, 0.625, 0.3409], ["Sb", 0.375, 0.875, 0.3409], ["Sb", 0.625, 0.125, 0.3409], ["Sb", 0.875, 0.375, 0.3409], ["Sb", 0.625, 0.625, 0.3409], ["Sb", 0.875, 0.875, 0.3409], ["Ga", 0.0, 0.0, 0.2922], ["Ga", 0.25, 0.25, 0.2922], ["Ga", 0.0, 0.5, 0.2922], ["Ga", 0.25, 0.75, 0.2922], ["Ga", 0.5, 0.0, 0.2922], ["Ga", 0.75, 0.25, 0.2922], ["Ga", 0.5, 0.5, 0.2922], ["Ga", 0.75, 0.75, 0.2922], ["Sb", 0.125, 0.375, 0.2435], ["Sb", 0.375, 0.125, 0.2435], ["Sb", 0.125, 0.875, 0.2435], ["Sb", 0.375, 0.625, 0.2435], ["Sb", 0.625, 0.375, 0.2435], ["Sb", 0.875, 0.125, 0.2435], ["Sb", 0.625, 0.875, 0.2435], ["Sb", 0.875, 0.625, 0.2435], ["Ga", 0.0, 0.25, 0.1948], ["Ga", 0.25, 0.0, 0.1948], ["Ga", 0.0, 0.75, 0.1948], ["Ga", 0.25, 0.5, 0.1948], ["Ga", 0.5, 0.25, 0.1948], ["Ga", 0.75, 0.0, 0.1948], ["Ga", 0.5, 0.75, 0.1948], ["Ga", 0.75, 0.5, 0.1948], ["Sb", 0.125, 0.125, 0.1461], ["Sb", 0.375, 0.375, 0.1461], ["Sb", 0.125, 0.625, 0.1461], ["Sb", 0.375, 0.875, 0.1461], ["Sb", 0.625, 0.125, 0.1461], ["Sb", 0.875, 0.375, 0.1461], ["Sb", 0.625, 0.625, 0.1461], ["Sb", 0.875, 0.875, 0.1461], ["Ga", 0.0022, 0.9956, 0.0996], ["Ga", 0.2554, 0.2479, 0.0953], ["Ga", 0.9996, 0.5045, 0.0943], ["Ga", 0.2477, 0.7537, 0.0961], ["Ga", 0.4933, 0.0051, 0.0942], ["Ga", 0.7494, 0.2524, 0.0995], ["Ga", 0.4983, 0.5013, 0.101], ["Ga", 0.7524, 0.7511, 0.0959], ["Sb", 0.143, 0.3888, 0.0479], ["Sb", 0.374, 0.1287, 0.0405], ["Sb", 0.1217, 0.8832, 0.0459], ["Sb", 0.3877, 0.6324, 0.0522], ["Sb", 0.6184, 0.3748, 0.0541], ["Sb", 0.8764, 0.1229, 0.0549], ["Sb", 0.6295, 0.8819, 0.047], ["Sb", 0.8793, 0.6392, 0.0425], ["Ga", 0.0289, 0.2307, 0.0153], ["Ga", 0.2133, 0.0295, 0.9923], ["Ga", 0.9808, 0.7966, 0.9908], ["Ga", 0.3088, 0.4841, 0.0008], ["Ga", 0.4974, 0.2771, 0.9954], ["Ga", 0.7696, 0.9966, 0.0011], ["Ga", 0.5292, 0.7346, 0.0006], ["Ga", 0.7064, 0.5333, 0.0113], ["O", 0.7789, 0.024, 0.5735], ["Al", 0.6358, 0.9871, 0.5768], ["O", 0.1114, 0.046, 0.8936], ["O", 0.7404, 0.9411, 0.8678], ["Hf", 0.3827, 0.426, 0.8604], ["O", 0.1005, 0.2779, 0.7882], ["O", 0.2936, 0.5773, 0.9556], ["O", 0.4578, 0.7076, 0.8226], ["O", 0.8844, 0.7144, 0.5805], ["Hf", 0.8504, 0.5834, 0.5472], ["O", 0.7253, 0.8727, 0.678], ["O", 0.009, 0.0839, 0.8104], ["O", 0.5237, 0.8088, 0.7243], ["O", 0.1117, 0.1401, 0.9759], ["Hf", 0.1011, 0.9788, 0.5942], ["O", 0.7647, 0.3043, 0.8982], ["O", 0.5785, 0.2319, 0.9495], ["Hf", 0.126, 0.8753, 0.8936], ["O", 0.7918, 0.2524, 0.5496], ["O", 0.0158, 0.5579, 0.5348], ["O", 0.1836, 0.7146, 0.535], ["O", 0.4526, 0.7804, 0.9513], ["O", 0.2313, 0.0597, 0.7763], ["Hf", 0.4871, 0.9664, 0.7326], ["O", 0.6313, 0.6393, 0.976], ["O", 0.8829, 0.6687, 0.8371], ["O", 0.1599, 0.3967, 0.5693], ["O", 0.9654, 0.8827, 0.8804], ["O", 0.1117, 0.5079, 0.7872], ["Hf", 0.9708, 0.6665, 0.891], ["Hf", 0.1488, 0.5552, 0.5743], ["O", 0.8671, 0.8317, 0.7889], ["Hf", 0.3288, 0.3339, 0.6729], ["O", 0.6311, 0.0495, 0.7204], ["O", 0.1531, 0.4658, 0.7014], ["O", 0.3637, 0.4058, 0.7344], ["Hf", 0.6639, 0.1523, 0.7744], ["Hf", 0.4185, 0.7113, 0.7556], ["Hf", 0.7688, 0.1751, 0.6025], ["O", 0.899, 0.1164, 0.9047], ["O", 0.6337, 0.6998, 0.8763], ["O", 0.2509, 0.8943, 0.5948], ["O", 0.1404, 0.2402, 0.8702], ["O", 0.3605, 0.8332, 0.5132], ["O", 0.6491, 0.6434, 0.6409], ["Hf", 0.0383, 0.1869, 0.9184], ["O", 0.0224, 0.3103, 0.6311], ["Al", 0.3359, 0.1943, 0.5854], ["O", 0.8858, 0.5449, 0.9212], ["Hf", 0.3367, 0.9656, 0.6436], ["Hf", 0.5874, 0.5893, 0.8262], ["O", 0.386, 0.0791, 0.609], ["O", 0.8382, 0.4602, 0.6696], ["O", 0.5315, 0.0437, 0.7902], ["Hf", 0.1851, 0.6283, 0.6755], ["Al", 0.0443, 0.8792, 0.6801], ["O", 0.3906, 0.0677, 0.939], ["Hf", 0.6829, 0.4656, 0.643], ["O", 0.7826, 0.2804, 0.766], ["O", 0.0257, 0.1213, 0.7279], ["O", 0.7305, 0.4608, 0.9606], ["O", 0.2035, 0.9284, 0.8376], ["O", 0.6995, 0.6975, 0.7993], ["O", 0.0984, 0.7374, 0.8572], ["Hf", 0.1695, 0.1029, 0.8353], ["O", 0.2489, 0.2445, 0.6269], ["Hf", 0.9589, 0.959, 0.7713], ["Al", 0.4043, 0.1685, 0.8997], ["O", 0.6785, 0.8526, 0.5951], ["O", 0.1089, 0.9077, 0.7499], ["O", 0.3139, 0.5734, 0.5585], ["O", 0.2219, 0.2506, 0.7154], ["O", 0.1564, 0.9812, 0.665], ["O", 0.8637, 0.5815, 0.7482], ["Hf", 0.8617, 0.8714, 0.5775], ["O", 0.5422, 0.4875, 0.6086], ["O", 0.3824, 0.3052, 0.8987], ["O", 0.3374, 0.115, 0.8519], ["O", 0.4671, 0.2596, 0.6702], ["O", 0.2585, 0.7456, 0.7975], ["O", 0.2287, 0.9226, 0.9469], ["Hf", 0.7545, 0.3567, 0.8326], ["O", 0.5171, 0.585, 0.7615], ["Hf", 0.3214, 0.7438, 0.5713], ["Hf", 0.8638, 0.3847, 0.9357], ["O", 0.5317, 0.1193, 0.8778], ["O", 0.6926, 0.2023, 0.8361], ["Hf", 0.9482, 0.2228, 0.7679], ["Hf", 0.8533, 0.9649, 0.9115], ["O", 0.0876, 0.7466, 0.6873], ["Al", 0.8401, 0.686, 0.7827], ["Hf", 0.1815, 0.0938, 0.7182], ["Al", 0.3639, 0.8135, 0.8347], ["O", 0.75, 0.5152, 0.5859], ["O", 0.3029, 0.7859, 0.8882], ["O", 0.8151, 0.7375, 0.9104], ["O", 0.8265, 0.0724, 0.7594], ["Al", 0.1274, 0.2701, 0.5956], ["O", 0.6895, 0.4603, 0.7873], ["O", 0.8392, 0.8599, 0.5104], ["O", 0.6448, 0.443, 0.7056], ["O", 0.499, 0.4331, 0.8175], ["O", 0.0693, 0.5466, 0.6318], ["O", 0.2921, 0.5713, 0.8661], ["O", 0.348, 0.0243, 0.705], ["Al", 0.2267, 0.9014, 0.782], ["O", 0.9393, 0.2742, 0.971], ["O", 0.2335, 0.6796, 0.6193], ["O", 0.5391, 0.9841, 0.5389], ["O", 0.9288, 0.9267, 0.7088], ["O", 0.6145, 0.1084, 0.6092], ["O", 0.4881, 0.5436, 0.8901], ["O", 0.9957, 0.3461, 0.9], ["O", 0.3773, 0.8885, 0.7783], ["O", 0.4514, 0.2799, 0.5845], ["Al", 0.5422, 0.2298, 0.6247], ["Hf", 0.5255, 0.4168, 0.752], ["O", 0.5593, 0.2614, 0.7602], ["Hf", 0.2025, 0.3879, 0.7579], ["O", 0.7038, 0.499, 0.8665], ["O", 0.3107, 0.6629, 0.714], ["O", 0.9999, 0.9419, 0.5464], ["Hf", 0.8003, 0.44, 0.7349], ["O", 0.2568, 0.3922, 0.8211], ["O", 0.9801, 0.9015, 0.6263], ["O", 0.3318, 0.4553, 0.6329], ["Hf", 0.7175, 0.5987, 0.9182], ["Hf", 0.7582, 0.7864, 0.8508], ["O", 0.0473, 0.7568, 0.94], ["O", 0.0668, 0.5351, 0.8683], ["O", 0.9517, 0.3555, 0.7273], ["O", 0.4005, 0.3815, 0.9836], ["O", 0.5177, 0.5344, 0.5329], ["O", 0.4824, 0.7285, 0.5896], ["O", 0.2508, 0.2008, 0.5423], ["O", 0.6702, 0.3022, 0.6278], ["Hf", 0.4077, 0.4459, 0.5753], ["Hf", 0.7875, 0.0108, 0.6977], ["O", 0.8286, 0.1207, 0.6572], ["O", 0.4403, 0.9184, 0.8628], ["O", 0.9161, 0.3481, 0.8215], ["Al", 0.4609, 0.0455, 0.8378], ["Hf", 0.6698, 0.1662, 0.9072], ["Hf", 0.3824, 0.9128, 0.9242], ["Hf", 0.3791, 0.6462, 0.9136], ["Hf", 0.6009, 0.6237, 0.5743], ["Hf", 0.1739, 0.6176, 0.8275], ["O", 0.7226, 0.046, 0.9475], ["O", 0.7129, 0.665, 0.526], ["O", 0.8813, 0.9095, 0.9737], ["O", 0.8586, 0.4393, 0.5048], ["Hf", 0.0714, 0.3805, 0.8433], ["O", 0.4786, 0.9017, 0.655], ["O", 0.0853, 0.1309, 0.59], ["Hf", 0.0043, 0.4258, 0.6692], ["Hf", 0.6079, 0.7985, 0.6503], ["O", 0.378, 0.3831, 0.5105]]}, "structure_after_r2scan": {"lattice_angstrom": [[12.272, 0.0, 0.0], [0.0, 12.272, 0.0], [0.0, 0.0, 31.499]], "sites_fractional": [["Ga", 0.9521, 0.9607, 0.4902], ["Ga", 0.2853, 0.279, 0.4919], ["Ga", 0.9924, 0.4897, 0.4802], ["Ga", 0.2425, 0.7651, 0.4823], ["Ga", 0.4625, 0.945, 0.494], ["Ga", 0.7881, 0.3064, 0.4959], ["Ga", 0.4734, 0.4866, 0.4796], ["Ga", 0.7536, 0.7658, 0.4801], ["Sb", 0.131, 0.3658, 0.4407], ["Sb", 0.3782, 0.1181, 0.4457], ["Sb", 0.1117, 0.8861, 0.4381], ["Sb", 0.3615, 0.6274, 0.4356], ["Sb", 0.6283, 0.3745, 0.4417], ["Sb", 0.8686, 0.1323, 0.447], ["Sb", 0.6096, 0.8728, 0.437], ["Sb", 0.8803, 0.633, 0.4336], ["Ga", 0.9974, 0.2421, 0.392], ["Ga", 0.2515, 0.0077, 0.3916], ["Ga", 0.0051, 0.7551, 0.387], ["Ga", 0.2442, 0.496, 0.3889], ["Ga", 0.5015, 0.2435, 0.3931], ["Ga", 0.7477, 0.0046, 0.3929], ["Ga", 0.4953, 0.7441, 0.388], ["Ga", 0.7484, 0.5002, 0.3904], ["Sb", 0.125, 0.125, 0.3409], ["Sb", 0.375, 0.375, 0.3409], ["Sb", 0.125, 0.625, 0.3409], ["Sb", 0.375, 0.875, 0.3409], ["Sb", 0.625, 0.125, 0.3409], ["Sb", 0.875, 0.375, 0.3409], ["Sb", 0.625, 0.625, 0.3409], ["Sb", 0.875, 0.875, 0.3409], ["Ga", 0.0, 0.0, 0.2922], ["Ga", 0.25, 0.25, 0.2922], ["Ga", 0.0, 0.5, 0.2922], ["Ga", 0.25, 0.75, 0.2922], ["Ga", 0.5, 0.0, 0.2922], ["Ga", 0.75, 0.25, 0.2922], ["Ga", 0.5, 0.5, 0.2922], ["Ga", 0.75, 0.75, 0.2922], ["Sb", 0.125, 0.375, 0.2435], ["Sb", 0.375, 0.125, 0.2435], ["Sb", 0.125, 0.875, 0.2435], ["Sb", 0.375, 0.625, 0.2435], ["Sb", 0.625, 0.375, 0.2435], ["Sb", 0.875, 0.125, 0.2435], ["Sb", 0.625, 0.875, 0.2435], ["Sb", 0.875, 0.625, 0.2435], ["Ga", 0.0, 0.25, 0.1948], ["Ga", 0.25, 0.0, 0.1948], ["Ga", 0.0, 0.75, 0.1948], ["Ga", 0.25, 0.5, 0.1948], ["Ga", 0.5, 0.25, 0.1948], ["Ga", 0.75, 0.0, 0.1948], ["Ga", 0.5, 0.75, 0.1948], ["Ga", 0.75, 0.5, 0.1948], ["Sb", 0.125, 0.125, 0.1461], ["Sb", 0.375, 0.375, 0.1461], ["Sb", 0.125, 0.625, 0.1461], ["Sb", 0.375, 0.875, 0.1461], ["Sb", 0.625, 0.125, 0.1461], ["Sb", 0.875, 0.375, 0.1461], ["Sb", 0.625, 0.625, 0.1461], ["Sb", 0.875, 0.875, 0.1461], ["Ga", 0.0047, 0.992, 0.0994], ["Ga", 0.2567, 0.2461, 0.0954], ["Ga", 0.0001, 0.5033, 0.0947], ["Ga", 0.2507, 0.7505, 0.0952], ["Ga", 0.4943, 0.0039, 0.0941], ["Ga", 0.7489, 0.2519, 0.0984], ["Ga", 0.5009, 0.498, 0.1001], ["Ga", 0.7531, 0.7508, 0.0959], ["Sb", 0.1396, 0.3832, 0.0481], ["Sb", 0.374, 0.1249, 0.0395], ["Sb", 0.1213, 0.877, 0.0447], ["Sb", 0.389, 0.6259, 0.0502], ["Sb", 0.616, 0.3694, 0.0501], ["Sb", 0.8765, 0.1184, 0.0548], ["Sb", 0.6298, 0.8799, 0.046], ["Sb", 0.8788, 0.636, 0.0422], ["Ga", 0.0282, 0.2239, 0.015], ["Ga", 0.2152, 0.0217, 0.9917], ["Ga", 0.9798, 0.7889, 0.9894], ["Ga", 0.3004, 0.4748, 0.0011], ["Ga", 0.4891, 0.2723, 0.9912], ["Ga", 0.772, 0.9935, 0.0003], ["Ga", 0.5329, 0.7301, 0.9995], ["Ga", 0.7095, 0.5295, 0.0098], ["O", 0.7781, 0.0255, 0.5747], ["Al", 0.635, 0.9891, 0.5771], ["O", 0.115, 0.0372, 0.894], ["O", 0.741, 0.9389, 0.8687], ["Hf", 0.3835, 0.4342, 0.8595], ["O", 0.0962, 0.2971, 0.7846], ["O", 0.2767, 0.5713, 0.9574], ["O", 0.4632, 0.7022, 0.8185], ["O", 0.8837, 0.7177, 0.5782], ["Hf", 0.8492, 0.5873, 0.5448], ["O", 0.7325, 0.878, 0.6743], ["O", 0.017, 0.0888, 0.8088], ["O", 0.5336, 0.809, 0.7197], ["O", 0.1138, 0.1338, 0.9762], ["Hf", 0.1035, 0.9801, 0.5941], ["O", 0.7652, 0.2988, 0.8974], ["O", 0.5522, 0.2222, 0.9399], ["Hf", 0.1283, 0.866, 0.8928], ["O", 0.7971, 0.2521, 0.5483], ["O", 0.0153, 0.563, 0.5323], ["O", 0.1823, 0.7204, 0.5331], ["O", 0.4524, 0.7774, 0.9512], ["O", 0.2358, 0.0578, 0.7758], ["Hf", 0.4899, 0.9679, 0.728], ["O", 0.6363, 0.6368, 0.9743], ["O", 0.8827, 0.6709, 0.834], ["O", 0.1608, 0.4044, 0.5652], ["O", 0.9661, 0.8767, 0.879], ["O", 0.1442, 0.5494, 0.7661], ["Hf", 0.9712, 0.6615, 0.8872], ["Hf", 0.1487, 0.5621, 0.5718], ["O", 0.8719, 0.8361, 0.7866], ["Hf", 0.3223, 0.3444, 0.6702], ["O", 0.6358, 0.0532, 0.7181], ["O", 0.1611, 0.4525, 0.6922], ["O", 0.3636, 0.4125, 0.7328], ["Hf", 0.6633, 0.1517, 0.7723], ["Hf", 0.424, 0.7143, 0.751], ["Hf", 0.768, 0.1792, 0.6016], ["O", 0.9059, 0.1107, 0.9031], ["O", 0.6358, 0.6931, 0.8731], ["O", 0.2545, 0.8976, 0.5936], ["O", 0.1447, 0.2317, 0.8686], ["O", 0.361, 0.8371, 0.5112], ["O", 0.6495, 0.6473, 0.6401], ["Hf", 0.0445, 0.1792, 0.9183], ["O", 0.0175, 0.3146, 0.623], ["Al", 0.3353, 0.2024, 0.5838], ["O", 0.8862, 0.5362, 0.9157], ["Hf", 0.3399, 0.9718, 0.6418], ["Hf", 0.5949, 0.591, 0.8205], ["O", 0.3841, 0.0868, 0.6071], ["O", 0.8389, 0.463, 0.6668], ["O", 0.532, 0.0412, 0.7872], ["Hf", 0.1878, 0.6281, 0.6734], ["Al", 0.05, 0.8819, 0.6804], ["O", 0.392, 0.0629, 0.9374], ["Hf", 0.683, 0.4707, 0.6409], ["O", 0.7829, 0.2817, 0.7644], ["O", 0.031, 0.1227, 0.7274], ["O", 0.7351, 0.4563, 0.9593], ["O", 0.2019, 0.9211, 0.8356], ["O", 0.7028, 0.7024, 0.7955], ["O", 0.1037, 0.7286, 0.8562], ["Hf", 0.179, 0.092, 0.8363], ["O", 0.2472, 0.2548, 0.6241], ["Hf", 0.9653, 0.9642, 0.7698], ["Al", 0.4249, 0.1687, 0.9011], ["O", 0.6752, 0.8524, 0.5938], ["O", 0.1138, 0.9075, 0.7472], ["O", 0.3143, 0.5798, 0.5548], ["O", 0.2267, 0.252, 0.7144], ["O", 0.1601, 0.984, 0.6638], ["O", 0.8635, 0.5835, 0.7463], ["Hf", 0.8631, 0.8746, 0.578], ["O", 0.5428, 0.4945, 0.6064], ["O", 0.3845, 0.3001, 0.8894], ["O", 0.3429, 0.1079, 0.8521], ["O", 0.4651, 0.2751, 0.6674], ["O", 0.2655, 0.7449, 0.7969], ["O", 0.2317, 0.9157, 0.9464], ["Hf", 0.7535, 0.3535, 0.8307], ["O", 0.5248, 0.5879, 0.7557], ["Hf", 0.3215, 0.748, 0.5695], ["Hf", 0.8667, 0.3778, 0.9345], ["O", 0.5395, 0.1023, 0.8747], ["O", 0.6927, 0.1991, 0.8346], ["Hf", 0.9498, 0.2256, 0.7655], ["Hf", 0.8573, 0.961, 0.911], ["O", 0.0925, 0.7482, 0.6846], ["Al", 0.8437, 0.6922, 0.7794], ["Hf", 0.1887, 0.0966, 0.7178], ["Al", 0.3653, 0.7973, 0.8358], ["O", 0.7501, 0.5213, 0.5841], ["O", 0.303, 0.7822, 0.8888], ["O", 0.8162, 0.7309, 0.908], ["O", 0.8303, 0.075, 0.7581], ["Al", 0.1296, 0.274, 0.5896], ["O", 0.6905, 0.4607, 0.785], ["O", 0.8388, 0.8668, 0.5097], ["O", 0.6466, 0.4425, 0.7034], ["O", 0.4924, 0.4442, 0.8141], ["O", 0.0668, 0.5498, 0.6291], ["O", 0.2924, 0.578, 0.8672], ["O", 0.352, 0.0341, 0.7021], ["Al", 0.2315, 0.8968, 0.7799], ["O", 0.9401, 0.2671, 0.9702], ["O", 0.2317, 0.6812, 0.617], ["O", 0.5409, 0.9877, 0.5381], ["O", 0.9335, 0.9315, 0.7075], ["O", 0.6125, 0.1145, 0.6077], ["O", 0.4787, 0.5359, 0.8967], ["O", 0.0026, 0.3397, 0.901], ["O", 0.379, 0.8864, 0.7693], ["O", 0.4514, 0.2864, 0.5818], ["Al", 0.5411, 0.2377, 0.6228], ["Hf", 0.5252, 0.419, 0.7488], ["O", 0.561, 0.2647, 0.7602], ["Hf", 0.2025, 0.4005, 0.754], ["O", 0.6979, 0.4929, 0.8641], ["O", 0.3197, 0.6705, 0.7077], ["O", 0.0019, 0.9436, 0.5461], ["Hf", 0.802, 0.4418, 0.7321], ["O", 0.2378, 0.422, 0.821], ["O", 0.9814, 0.9038, 0.6261], ["O", 0.3304, 0.466, 0.6298], ["Hf", 0.718, 0.5923, 0.9159], ["Hf", 0.7591, 0.7853, 0.8496], ["O", 0.0457, 0.7503, 0.9382], ["O", 0.0577, 0.5295, 0.8569], ["O", 0.951, 0.3561, 0.7233], ["O", 0.3851, 0.3701, 0.9795], ["O", 0.5189, 0.5444, 0.5311], ["O", 0.4799, 0.7338, 0.5895], ["O", 0.2468, 0.2132, 0.5415], ["O", 0.6699, 0.3081, 0.6248], ["Hf", 0.4088, 0.454, 0.573], ["Hf", 0.7931, 0.015, 0.6961], ["O", 0.831, 0.1278, 0.6564], ["O", 0.4392, 0.9087, 0.8592], ["O", 0.9143, 0.3414, 0.8221], ["Al", 0.4614, 0.0371, 0.8352], ["Hf", 0.6716, 0.16, 0.9038], ["Hf", 0.385, 0.9094, 0.9224], ["Hf", 0.3704, 0.6406, 0.9182], ["Hf", 0.6018, 0.6331, 0.5733], ["Hf", 0.1789, 0.609, 0.8229], ["O", 0.7265, 0.0496, 0.9471], ["O", 0.7128, 0.6694, 0.5239], ["O", 0.8812, 0.9043, 0.9728], ["O", 0.8589, 0.4404, 0.5028], ["Hf", 0.0718, 0.3691, 0.8439], ["O", 0.4853, 0.9154, 0.6548], ["O", 0.0917, 0.1314, 0.5878], ["Hf", 0.0041, 0.4247, 0.6636], ["Hf", 0.6094, 0.8017, 0.6515], ["O", 0.3804, 0.3894, 0.5082]]}, "definitions": "The barrier for holes is the channel's valence edge less the insulator's, and that for electrons is the insulator's conduction edge less the channel's. By our own rule, the glass's valence edge passes over one filled level for every 20 anions, which in oxides usually puts it 0.2 to 0.7 eV under the highest, and with nitrogen can put it further. Its conduction edge passes over up to as many empty levels that are spread over fewer than ten atoms.", "run_times": ["r²SCAN and HSE06 on the channel's crystal in our DFT code (8 atoms): 64 s on 16 vCPUs (AMD EPYC).", "melt, quench and vibrations of the glass with PET-MAD, 6 runs (116 atoms): 1,861 to 2,797 s each on 4 vCPUs (AMD EPYC).", "r²SCAN relaxation of the glass in our DFT code, 6 runs (116 atoms): 190 to 754 s each on 16 vCPUs (AMD EPYC, Intel Xeon).", "levels of the glass in our DFT code, once with HSE06 and twice with dielectric-dependent PBE0, 6 runs (116 atoms): 586 to 992 s each on 16 vCPUs (AMD EPYC, Intel Xeon).", "melt and quench of the insulator on the channel with PET-MAD, 10 runs (245 atoms): 1,078 to 1,524 s each on 16 vCPUs (AMD EPYC).", "r²SCAN relaxation of the stack in our DFT code, 10 runs (245 atoms): 314 to 802 s each on 16 vCPUs (AMD EPYC, Intel Xeon)."]}